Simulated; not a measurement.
{"formula": "Ca2InMoO6", "space_group": "P2_1/c", "property": "orbital make-up of the electronic states", "method": {"name": "r²SCAN+U (U = 2.7 eV on Mo), with Löwdin's projections of the states", "program": "our DFT code", "known_error": "In our tests on eleven compounds of Cr to Ni, VASP's U, which acts on other orbitals than our DFT code's, gave the d states 1 to 9 points more of the valence edge, in one made the lowest empty state another band's, and moved the d states' centre up by up to 0.4 eV and the anion's p down by up to 0.6 in the five where those were compared, while another choice of orbitals often changes a share by 10 to 60% of itself."}, "notes": ["Our DFT code projects the states on free atoms' orbitals, made orthogonal by Löwdin's method, and our own script averages over energy, so counts and shares are approximate.", "A shell's centre is the mean energy of the middle 80% of its filled states, over all its element's atoms, and its marks are the means around their 10% and 90% points. Its count includes its share of the bonds, so a formally empty shell has one too.", "What a shell has below the lowest energy that is counted, as in the 2s bands of N, O and F, is left out, so its count can be short.", "Energies are from the valence-band top, and states are counted down to −12 eV, or −17 for In 5s. A shell may have gaps between its marks, so its centre is a mean and needn't be a level. Weight in a distant band can pull a mark far out, and the centre too.", "The U lowers the filled states of the shell that it acts on and raises the empty ones, so these figures depend on its size.", "The shares of the highest filled and the lowest empty state are means over any states that are degenerate with them. Those within 0.3 eV can differ, since a flatter band nearby can outweigh that state.", "The rest of the states lies in shells that aren't named, such as most elements' outer s, or in no orbital, as between the atoms. Most metals' empty p shells aren't projected on, so their neighbours' counts and shares take in part of that weight.", "The empty d shell of Ca is projected on for the shares, and not for the counts.", "The d shell of Ca is wide enough to take in part of the neighbours' states, so its weight in the filled states can be too high.", "These states are calculated without spin–orbit coupling, which would split In 5p.", "The remaining notes are on the crystal's structure and ground state.", "The gap in r²SCAN+U may be too narrow, but a U on Mo or W can also open a gap in a crystal that is really a metal.", "r²SCAN+U can choose the wrong magnetic order, or give one to a crystal that really has none.", "A U can give moments to a compound with one d electron that really has none, as it does the metal SrVO₃, and VO₂, whose ions really pair."], "caution": "The crystal's structure or ground state is in some doubt; see the notes after the results.", "structure": {"cell": {"a": 5.47, "b": 5.721, "c": 9.57, "beta": 124.32}, "sites": [["Ca", "4e", 0.2618, 0.057, 0.7499], ["In", "2a", 0, 0, 0], ["Mo", "2d", 0.5, 0, 0.5], ["O", "4e", 0.153, 0.0456, 0.2594], ["O", "4e", 0.2643, 0.6828, 0.0483], ["O", "4e", 0.3746, 0.2083, 0.0614]], "relaxed_in": "r²SCAN+U (U = 2.7 eV on Mo)", "starting_structure": "a calculated one from the Alexandria database"}, "values": {"filled_shells": {"In 5s": {"electrons_per_atom": 0.5, "centre_eV": -6.62, "lower_mark_eV": -7.4, "upper_mark_eV": -3.7}, "In 5p": {"electrons_per_atom": 0.7, "centre_eV": -4.8, "lower_mark_eV": -6.2, "upper_mark_eV": -2.7}, "Mo 4d": {"electrons_per_atom": 3.5, "centre_eV": -4.81, "lower_mark_eV": -6.3, "upper_mark_eV": -0.8}, "O 2p": {"electrons_per_atom": 5.1, "centre_eV": -3.44, "lower_mark_eV": -5.8, "upper_mark_eV": -2.0}}, "shares_within_0.3_eV_of_the_valence_band_top_percent": {"Mo 4d": 46, "O 2p": 45, "Ca 3d": 3, "In 5p": 2, "In 5s": 1, "the rest": 4}, "shares_within_0.3_eV_of_the_conduction_band_bottom_percent": {"Mo 4d": 64, "O 2p": 27, "Ca 3d": 2, "In 5p": 1, "In 5s": 1, "the rest": 4}, "shares_of_the_highest_filled_state_percent": {"O 2p": 47, "Mo 4d": 45, "Ca 3d": 2, "In 5p": 2, "the rest": 3}, "shares_of_the_lowest_empty_state_percent": {"Mo 4d": 67, "O 2p": 22, "Ca 3d": 3, "In 5p": 2, "the rest": 6}}, "ground_state": {"method": "r²SCAN+U", "program": "our DFT code", "energy_above_hull_meV_per_atom": 20, "magnetic_order": "antiferromagnetic"}, "notes_on_the_results": {"notes": ["The remaining notes are on the crystal's structure and ground state.", "The electrons with a U may settle in several states, and this is the lowest that a search found in this cell."]}, "run_times": {"this_property": ["Our DFT code, r²SCAN+U single point with density of states, 2 runs (40 atoms, 45 k-points, 420-point k-mesh for the density of states, spin-polarised): 2.6 to 3.1 min each on 16 vCPUs (AMD EPYC).", "Of these, the runs added for the analysis of the shells (methods run: r²SCAN+U) used 42 vCPU-minutes.", "Of these, the runs added for the analysis of the band edges (methods run: r²SCAN+U) used 50 vCPU-minutes.", "A calculation may also rest on runs that weren't added for it."]}}